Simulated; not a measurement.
{"formula": "BaHg3Sb", "space_group": "I4mm", "property": "electric field gradients and quadrupole couplings", "method": {"name": "r²SCAN+rVV10", "program": "dft", "known_error": "These runs use's own PAW data, which differ from the ground state's."}, "notes": ["The gradients are for atoms at rest. Vzz is the tensor's principal value of largest size. A coupling is the size of eQVzz/h, for the isotope's tabulated quadrupole moment Q (Stone, IAEA, INDC(NDS)-0833, 2021). A site's number counts its element's sites in the structure's order.", "Spin–orbit coupling is left out, which can move the gradients at and beside Hg and Sb. In our tests it moved some heavy elements' by next to nothing, and Bi's in Bi₂Se₃ by over half."], "caution": "Some of these results are doubtful; see the notes after them.", "values": {"sites": {"Ba": {"Vzz_1e21_V_per_m2": 3.76, "asymmetry": 0.0, "isotope": "137Ba", "quadrupole_coupling_size_MHz": 21.4, "highest_NQR_line_MHz": 10.7}, "Hg1": {"Vzz_1e21_V_per_m2": -9.62, "asymmetry": 0.0, "Vzz_axis": "along c (towards a neighbouring Sb)", "isotope": "201Hg", "quadrupole_coupling_size_MHz": 90.0, "highest_NQR_line_MHz": 45.0}, "Hg2": {"Vzz_1e21_V_per_m2": 9.54, "asymmetry": 0.87, "Vzz_axis": "at right angles to c", "isotope": "201Hg", "quadrupole_coupling_size_MHz": 89.3, "highest_NQR_line_MHz": 49.9}, "Sb": {"Vzz_1e21_V_per_m2": 17.2, "asymmetry": 0.0, "isotope": "121Sb", "quadrupole_coupling_size_MHz": 226, "highest_NQR_line_MHz": 67.8}}}, "structure": {"cell": {"a": 4.899, "c": 12.259}, "sites": [["Ba", "2a", 0, 0, 0], ["Hg", "2a", 0, 0, 0.3849], ["Hg", "4b", 0, 0.5, 0.2646], ["Sb", "2a", 0, 0, 0.6133]], "relaxed_in": "r²SCAN+rVV10", "starting_structure": "a calculated one from the Alexandria database"}, "ground_state": {"method": "r²SCAN+rVV10", "program": "dft", "energy_above_hull_meV_per_atom": 0, "magnetic_order": "none"}, "notes_on_the_results": {"notes": ["At Ba and Sb, a coarser mesh of k-points may change the gradient by up to a quarter, or by 0.04 × 10²¹ V/m² where it is small.", "We haven't compared a gradient at Hg1 and Hg2 with measurement, so the known error doesn't cover it.", "Where the asymmetry is near 1, Vzz's sign and axis say little.", "The remaining notes are on the crystal's structure and ground state.", "The crystal's relaxation began in space group Imm2 with 5 atoms in the primitive cell, and ended within 0.03 Å of the higher symmetry of space group I4mm."]}, "run_times": {"this_property": ["r²SCAN+rVV10 single point with electric field gradients (5 atoms, 3,087 k-points): 1.7 min on 4 vCPUs (Intel Xeon).", "r²SCAN+rVV10 single point with electric field gradients on a coarser k-mesh as a check (5 atoms, 1,600 k-points): 54 s on 4 vCPUs (Intel Xeon).", "Together these used 10 vCPU-minutes."]}}